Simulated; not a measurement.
{"material": "ZrAs2", "space_group": "Pnma (62)", "method": "Plane-wave PAW DFT in our DFT code, on a perfect, fully ordered crystal, which may really be disordered, or stable only at another pressure or temperature. The main method, r²SCAN, relaxed it at 0 K within its space group, and searched its primitive cell for a lower electronic or magnetic state. Its Fermi surface is in r²SCAN, PBEsol, LAK (the meta-GGA of Lebeda, Aschebrock and Kümmel), HSE06 and r²SCAN with spin–orbit coupling, all from that structure and any moments, with no further search. Spin–orbit coupling is left out unless it's named. The interpolated bands were cut into sheets at a row of energies, for a thermal mean at 295 K, and Chambers's formula was summed over the electrons' semiclassical orbits on them, without magnetic breakdown. Except in any section on phonons, the scattering isn't calculated. Every state is assumed to have either the same mean free path λ or the same relaxation time, whose size then cancels from the weak-field Hall coefficient. In r²SCAN with spin–orbit coupling the sheets are the program's coarser ones, since the run with the usual ones failed. The Hall tensors for assumed scattering in r²SCAN with spin–orbit coupling, at 295 K, and any bands' parts of them, come instead from further runs, in which our own code summed the weak-field limit of Chambers's formula over the sheets' triangles, with no orbits. Those sheets were cut at the usual accuracy, though in r²SCAN with spin–orbit coupling without the program's optional refinement.", "definitions": "The Hall tensor R is that of E = (R B) × J, and is negative for electrons. Its mean is a third of its trace. The Hall density is 1/|eR|, from that mean, and counts the carriers only for a single round pocket. ρλ is the resistivity times an equal path, and its mean is that of the mean conductivity. The Hall mobility is the size of the mean R over the mean resistivity, so in an anisotropic metal it mixes directions. It's left out where the anisotropy is extreme, or puts it above the mobility for every choice of axes. The ballistic conductance is per area of the named plane. x lies along a, y in the plane of a and b, and z at right angles to both.", "tests": "Our tests, as shares of a Hall tensor's largest component (or of 0.5e-10 m³/C, if that is more), for assumed scattering: in the main method, finer meshes and sheets moved about 4,000 metals' tensors at 0 K by a median 0.3%, about one in 100 by over 10%, and the worst by 56%. Our own sum over the triangles stands in for the orbits where the usual sheets failed, where ρλ differs over tenfold between directions, or where the tensors at 0 and 295 K lie very far apart. In PBEsol, VASP with BoltzTraP2 repeated 131 cells of up to 8 atoms within a median 2.5% for equal paths and 5% for equal times, though a tenth were over about 20% off, and the worst 73%. The finer settings moved the mean transverse magnetoresistance at 100 T nm by a median 0.3% of itself and up to 20%, where it's over 0.001%. HSE06's k-mesh is twice as coarse as the others', and neither it nor the phonons' meshes were tested.", "lab_check": "Our Hall coefficients missed their lab check, which was fixed beforehand for equal paths. In 15 nonmagnetic compounds at room temperature, two of them silicides and none an aluminide, the main method's differed from the measured ones by a median 59%, with one sign wrong, and 5 of 14 elements' signs were wrong too. For equal times the compounds' differed by 57%, with no sign wrong. With the phonons' own scattering they differed by 39%, with no sign wrong, in the 14 that gave a value. Most of the measurements are of films or were read off figures, and three doubtful ones were left out. Other studies of three of our worst misses, which we looked for only afterwards, differ from those used by up to tenfold and lie nearer to ours, so these figures may overstate our errors up to twofold.", "series": ["The As–Zr system: Hall coefficients"], "doubts": ["Some of these results are doubtful; see the notes after them."], "with_the_phonons'_scattering": "Its phonons weren't calculated, so its stability is unchecked too.", "Hall_coefficient_at_295_K_for_assumed_scattering_1e-10_m3_C": {"r²SCAN": {"equal_mean_free_paths": {"field along a": 36.1, "field along b": -69.0, "field along c": -17.9, "mean": -16.9}, "equal_relaxation_times": {"field along a": 46.3, "field along b": -31.5, "field along c": 9.03, "mean": 7.96}}, "PBEsol": {"equal_mean_free_paths": {"field along a": 37.1, "field along b": -71.5, "field along c": -10.6, "mean": -15.0}, "equal_relaxation_times": {"field along a": 44.1, "field along b": -47.0, "field along c": 9.29, "mean": 2.12}}, "LAK": {"equal_mean_free_paths": {"field along a": 37.3, "field along b": -63.6, "field along c": -19.0, "mean": -15.1}, "equal_relaxation_times": {"field along a": 44.8, "field along b": -27.6, "field along c": 2.27, "mean": 6.49}}, "HSE06": {"equal_mean_free_paths": {"field along a": 62.2, "field along b": -67.6, "field along c": 3.13, "mean": -0.747}, "equal_relaxation_times": {"field along a": 69.0, "field along b": -25.2, "field along c": 26.8, "mean": 23.5}}, "r²SCAN with spin–orbit coupling": {"equal_mean_free_paths": {"field along a": 35.9, "field along b": -69.4, "field along c": -17.8, "mean": -17.1}, "equal_relaxation_times": {"field along a": 47.4, "field along b": -31.9, "field along c": 6.47, "mean": 7.32}}}, "its_mean_for_equal_paths": {"sign": "All 5 methods with a value have it negative, though they share that assumption.", "range_across_methods_1e-10_m3_C": 16.4, "as_percent_of_their_mean_size": 130.0, "equal_times_give_the_opposite_sign_in": ["r²SCAN", "PBEsol", "LAK", "HSE06", "r²SCAN with spin–orbit coupling"]}, "by_band_in_r²SCAN_for_equal_paths": {"about": "The bands near the Fermi level, upwards in energy, but for those with next to no part. Two that a screw axis sticks together on a face of the zone count as one.", "bands": [{"percent_of_the_conductivity": 45.1, "part_of_the_mean_Hall_coefficient_1e-10_m3_C": 35.9}, {"percent_of_the_conductivity": 54.9, "part_of_the_mean_Hall_coefficient_1e-10_m3_C": -52.8}]}, "magnetoresistance": {"about": "The rise of the resistivity in a field, in % and to no finer than 0.001, for equal paths. It depends only on the field times the path. A mean is over fields and currents along x, y and z. These values have no lab check.", "transverse_mean": {"r²SCAN": {"100 T nm": 4.4, "1000 T nm": 120.0}, "PBEsol": {"100 T nm": 4.5, "1000 T nm": 140.0}, "LAK": {"100 T nm": 4.4, "1000 T nm": 110.0}, "HSE06": {"100 T nm": 3.5, "1000 T nm": 100.0}, "r²SCAN with spin–orbit coupling": {"100 T nm": 4.2, "1000 T nm": 110.0}}, "longitudinal_mean": {"r²SCAN": {"100 T nm": 1.3, "1000 T nm": 23.0}, "PBEsol": {"100 T nm": 1.7, "1000 T nm": 30.0}, "LAK": {"100 T nm": 1.3, "1000 T nm": 21.0}, "HSE06": {"100 T nm": 1.1, "1000 T nm": 20.0}, "r²SCAN with spin–orbit coupling": {"100 T nm": 1.2, "1000 T nm": 22.0}}, "in_r²SCAN_at_100_T_nm": {"field along x": {"current along x": 0.58, "current along y": 2.9, "current along z": 1.6}, "field along y": {"current along x": 2.0, "current along y": 1.1, "current along z": 5.5}, "field along z": {"current along x": 3.6, "current along y": 11.0, "current along z": 2.3}}}, "Fermi_surface": {"r²SCAN": {"rho_lambda_1e-16_ohm_m2": {"along a": 49.4, "along b": 71.3, "along c": 152.0, "mean": 73.4}, "mean_speed_1e5_m_s": 4.95, "ballistic_conductance_1e15_S_m2": {"(001)": 0.0584, "(100)": 0.131, "(010)": 0.0992, "(110)": 0.112, "(101)": 0.113, "(011)": 0.0963, "(111)": 0.108}}, "PBEsol": {"rho_lambda_1e-16_ohm_m2": {"along a": 48.6, "along b": 74.9, "along c": 155.0, "mean": 74.3}, "mean_speed_1e5_m_s": 4.92, "ballistic_conductance_1e15_S_m2": {"(001)": 0.0584, "(100)": 0.131, "(010)": 0.0972, "(110)": 0.109, "(101)": 0.113, "(011)": 0.0942, "(111)": 0.105}}, "LAK": {"rho_lambda_1e-16_ohm_m2": {"along a": 48.2, "along b": 67.4, "along c": 149.0, "mean": 70.9}, "mean_speed_1e5_m_s": 4.97, "ballistic_conductance_1e15_S_m2": {"(001)": 0.0594, "(100)": 0.134, "(010)": 0.104, "(110)": 0.117, "(101)": 0.116, "(011)": 0.101, "(111)": 0.112}}, "HSE06": {"rho_lambda_1e-16_ohm_m2": {"along a": 52.3, "along b": 87.6, "along c": 167.0, "mean": 82.2}, "mean_speed_1e5_m_s": 5.44, "ballistic_conductance_1e15_S_m2": {"(001)": 0.0524, "(100)": 0.12, "(010)": 0.0823, "(110)": 0.0976, "(101)": 0.104, "(011)": 0.0808, "(111)": 0.0944}}, "r²SCAN with spin–orbit coupling": {"rho_lambda_1e-16_ohm_m2": {"along a": 49.7, "along b": 73.4, "along c": 154.0, "mean": 74.6}, "mean_speed_1e5_m_s": 4.84, "ballistic_conductance_1e15_S_m2": {"(001)": 0.0575, "(100)": 0.129, "(010)": 0.0968, "(110)": 0.11, "(101)": 0.112, "(011)": 0.0941, "(111)": 0.106}}}, "at_0_K": {"Hall_coefficient_1e-10_m3_C": {"r²SCAN": {"equal_mean_free_paths": {"field along a": 31.8, "field along b": -81.6, "field along c": -20.1, "mean": -23.3}, "equal_relaxation_times": {"field along a": 45.2, "field along b": -38.1, "field along c": 7.17, "mean": 4.76}}, "PBEsol": {"equal_mean_free_paths": {"field along a": 35.2, "field along b": -78.8, "field along c": -1.48, "mean": -15.0}, "equal_relaxation_times": {"field along a": 44.8, "field along b": -54.0, "field along c": 12.4, "mean": 1.06}}, "LAK": {"equal_mean_free_paths": {"field along a": 34.4, "field along b": -73.4, "field along c": -20.8, "mean": -20.0}, "equal_relaxation_times": {"field along a": 44.9, "field along b": -32.6, "field along c": 1.09, "mean": 4.46}}, "HSE06": {"equal_mean_free_paths": {"field along a": 70.1, "field along b": -75.1, "field along c": 9.81, "mean": 1.61}, "equal_relaxation_times": {"field along a": 72.3, "field along b": -26.3, "field along c": 31.3, "mean": 25.8}}, "r²SCAN with spin–orbit coupling": {"equal_mean_free_paths": {"field along a": 32.3, "field along b": -82.7, "field along c": -20.4, "mean": -23.6}, "equal_relaxation_times": {"field along a": 46.8, "field along b": -39.0, "field along c": 4.52, "mean": 4.11}}}, "largest_change_of_a_component_with_finer_meshes_and_sheets_in_r²SCAN": {"equal_mean_free_paths": {"1e-10_m3_C": 0.074, "percent_of_the_largest_component": 0.1}, "equal_relaxation_times": {"1e-10_m3_C": 0.084, "percent_of_the_largest_component": 0.2}}}, "copper_calculated_likewise": {"Hall_coefficient_at_295_K_1e-10_m3_C": {"with_the_phonons'_scattering": {"r²SCAN": -0.399, "PBEsol": -0.389, "RPBE": -0.477}, "equal_mean_free_paths": {"r²SCAN": -0.357, "PBEsol": -0.358, "LAK": -0.35, "HSE06": -0.375}, "equal_relaxation_times": {"r²SCAN": -0.452, "PBEsol": -0.453, "LAK": -0.444, "HSE06": -0.472}}, "transverse_magnetoresistance_at_100_T_nm_percent": {"r²SCAN": 0.027, "PBEsol": 0.027, "LAK": 0.027, "HSE06": 0.028}}, "structure_in_r²SCAN": {"conventional_cell": {"lengths_A": [6.8298, 3.7136, 9.0875], "angles_deg": [90.0, 90.0, 90.0]}, "primitive_vectors_A": [[6.8298, 0.0, 0.0], [0.0, 3.7136, 0.0], [0.0, 0.0, 9.0875]], "fractional_sites": [["Zr", 0.2252, 0.25, 0.1612], ["Zr", 0.2748, 0.75, 0.6612], ["Zr", 0.7748, 0.75, 0.8388], ["Zr", 0.7252, 0.25, 0.3388], ["As", 0.0844, 0.25, 0.8515], ["As", 0.4156, 0.75, 0.3515], ["As", 0.9156, 0.75, 0.1485], ["As", 0.5844, 0.25, 0.6485], ["As", 0.1178, 0.25, 0.4579], ["As", 0.3822, 0.75, 0.9579], ["As", 0.8822, 0.75, 0.5421], ["As", 0.6178, 0.25, 0.0421]]}, "notes_on_the_results": {"doubts": ["The mean Hall coefficient's sign depends on the scattering: r²SCAN's for equal paths is the opposite of that for equal times, and so may be wrong.", "In r²SCAN its bands' parts of the mean Hall coefficient for equal paths nearly cancel, so unequal scattering could change even its sign.", "In r²SCAN its ρλ differs 3.1-fold between directions, so a polycrystal's Hall coefficient can lie far from this mean."]}, "run_times": ["r²SCAN relaxation of the crystal, with a search for lower electronic states, in our DFT code (12 atoms): 145 s on 32 vCPUs (AMD EPYC).", "r²SCAN Fermi sheets at 295 K, with their orbits in a magnetic field, in our DFT code (12 atoms): 195 s on 16 vCPUs (AMD EPYC).", "r²SCAN Fermi sheets at 0 K, with their orbits in a magnetic field, in our DFT code, 2 runs (12 atoms): 73 to 109 s each on 16 vCPUs (AMD EPYC, Intel Xeon).", "PBEsol Fermi sheets at 295 K, with their orbits in a magnetic field, in our DFT code (12 atoms): 138 s on 16 vCPUs (Intel Xeon).", "PBEsol Fermi sheets at 0 K, with their orbits in a magnetic field, in our DFT code (12 atoms): 27 s on 16 vCPUs (Intel Xeon).", "LAK Fermi sheets at 295 K, with their orbits in a magnetic field, in our DFT code (12 atoms): 210 s on 16 vCPUs (AMD EPYC).", "LAK Fermi sheets at 0 K, with their orbits in a magnetic field, in our DFT code (12 atoms): 47 s on 16 vCPUs (Intel Xeon).", "HSE06 Fermi sheets at 295 K, with their orbits in a magnetic field, in our DFT code (12 atoms): 198 s on 16 vCPUs (Intel Xeon).", "HSE06 Fermi sheets at 0 K, with their orbits in a magnetic field, in our DFT code (12 atoms): 109 s on 16 vCPUs (Intel Xeon).", "r²SCAN with spin–orbit coupling Fermi sheets at 295 K, with their orbits in a magnetic field, in our DFT code, in which at least one calculation stopped for want of memory: 423 s on 16 vCPUs (Intel Xeon).", "r²SCAN with spin–orbit coupling Fermi sheets at 295 K, with their orbits in a magnetic field, in our DFT code (12 atoms): 142 s on 16 vCPUs (Intel Xeon).", "r²SCAN with spin–orbit coupling Fermi sheets at 0 K, with their orbits in a magnetic field, in our DFT code (12 atoms): 106 s on 16 vCPUs (AMD EPYC).", "r²SCAN with spin–orbit coupling Fermi sheets at 295 K, for the sum over their triangles, in our DFT code (12 atoms): 184 s on 16 vCPUs (Intel Xeon)."]}